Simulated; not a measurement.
{"formula": "Na3VOS3", "space_group": "Cmc2_1", "property": "large polarons", "method": {"name": "r²SCAN, by Fröhlich's model and Feynman's solution of it, from the band masses, the Born charges and the vibrations at Γ", "program": "dft", "known_error": "In our tests on six simple semiconductors and halides, the electrons' coupling lay within 20% of the value that follows from measurements in five (listed by Devreese, arXiv:cond-mat/0004497) and was half of it in CuCl (whose measured phonon we took from memory), and holes, edges of d or f bands and compounds of Pb, Bi or Po weren't tested."}, "notes": ["Masses are in electron masses, at the polar phonons' energy from each band edge, and α is the Fröhlich coupling. The model leaves out short-range forces, which can trap a carrier whatever its α.", "Here k is in the reciprocal vectors of the cell that is given.", "The remaining notes are on the crystal's structure and ground state.", "In our tests on thirteen oxides of pentavalent V, the gap in r²SCAN was from 13% narrower than the measured one to 30% wider, and more often wider."], "values": {"electron_frohlich_coupling": 5.71, "electron_polaron_binding_meV": null, "electron_polaron_mass_m_e": null, "hole_frohlich_coupling": 5.24, "hole_polaron_binding_meV": 175, "hole_polaron_mass_m_e": 15, "mean_longitudinal_polar_phonon_meV": 31}, "structure": {"cell": {"a": 9.652, "b": 11.871, "c": 5.87}, "sites": [["Na", "4a", 0, 0.1186, 0], ["Na", "8b", 0.2065, 0.3794, 0.02], ["V", "4a", 0, 0.2965, 0.419], ["O", "4a", 0, 0.3014, 0.1374], ["S", "4a", 0, 0.1187, 0.5158], ["S", "8b", 0.1895, 0.376, 0.5344]], "relaxed_in": "r²SCAN", "starting_structure": "a measured one from the Crystallography Open Database"}, "ground_state": {"method": "r²SCAN", "program": "dft", "energy_above_hull_meV_per_atom": 0, "magnetic_order": "none"}, "notes_on_the_results": {"notes": ["ε∞ is 3.83 and ε₀ is 8.18, and 1/ε∞ − 1/ε₀, as a mean over directions, is 0.138. The longitudinal polar modes that screen most lie between 17 and 65 meV. One mean stands for them only roughly.", "Electrons, at the zone-boundary point k = (0.5, 0.5, 0): the conductivity mass is 3.8, and α uses ⟨√m⟩² = 3.6. Summed over the polar modes, α is 5.71, and with a mean phonon of 31 meV the length √(ħ/2mω) is 5.8 Å. The polaron is bound by 197 meV, and its mass is 30. With the band's anisotropy, the coupling adds to the polaron's mass, to first order, as α = 6.96 would in a round band. By direction and band, the masses run from about 1.5 to 9.8 or more, so one mass stands for them only roughly. The polaron's binding and mass count as no value, since so strongly coupled a carrier may well trap itself and hop, which a large polaron's model doesn't describe.", "Holes, at Γ: the conductivity mass is 3.2, and α uses ⟨√m⟩² = 3.0. Summed over the polar modes, α is 5.24, and with a mean phonon of 31 meV the length √(ħ/2mω) is 6.4 Å. The polaron is bound by 175 meV, and its mass is 15.", "Each band within 0.12 eV of an edge is calculated out to 0.4 Å⁻¹ from it, and interpolated smoothly between the calculated directions. The conductivity mass is from the carriers' mean squared speed in those bands, by Boltzmann's weights. Their kT is set to two fifths of the phonons' energy, so that a parabolic band's current would be carried at that energy.", "For the coupling and the range of masses, a band is taken as a parabola in each direction, which understates α and the polaron's mass where it flattens further out. Where it doesn't reach the phonons' energy, the parabola is fitted where it comes nearest to that, and is rough. In the coupling, a split-off band counts by its Boltzmann factor at 300 K, or is left out if it's over 0.04 eV away and flat in some direction. A polaron's mass is the conductivity mass times the factor that Feynman's whole solution gives for the ellipsoid that best fits its band."]}, "run_times": {"this_property": ["r²SCAN DFPT Γ-point phonons, permittivity and Born charges with their ground state (16 atoms, 48 k-points, further k-points of its own for the field's response): 50 s on 16 vCPUs (AMD EPYC).", "r²SCAN single point with band energies, 2 runs (16 atoms, 32 k-points): 13 s (bands at 56 k-points) and 19 s (bands at 91 k-points) on 16 vCPUs (AMD EPYC).", "r²SCAN single point with band energies, 3 runs (16 atoms, 32 k-points): from 13 s (bands at 1 k-point) to 16 s (bands at 7 k-points) on 4 vCPUs (AMD EPYC), summing to 43 s.", "r²SCAN single point with band energies, 4 runs (16 atoms, 32 k-points, bands at 10 k-points): 15 to 42 s each on 4 vCPUs (Intel Xeon), summing to 92 s.", "Together these used 31 vCPU-minutes."]}}